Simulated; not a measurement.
{"formula": "NaCaUBr6", "space_group": "P-31c", "property": "orbital make-up of the electronic states", "method": {"name": "r²SCAN+U (U = 1 eV on uranium), with Löwdin's projections of the states", "program": "dft", "known_error": "We haven't tested it with a U on an f shell, and without a U another choice of orbitals often changes a share by 10 to 60% of itself, and typically moves a centre by 0.1 eV, or by 0.3 for an early metal's d and 0.7 for a metal's p."}, "notes": ["The DFT code projects the states on free atoms' orbitals, made orthogonal by Löwdin's method, and our own script averages over energy, so counts and shares are approximate.", "A shell's centre is the mean energy of the middle 80% of its filled states, over all its element's atoms, and its marks are the means around their 10% and 90% points. Its count includes its share of the bonds, so a formally empty shell has one too.", "Energies are from the valence-band top, and states are counted down to −12 eV, or −17 for U 6d and Br 4p. A shell may have gaps between its marks, so its centre is a mean and needn't be a level. Weight in a distant band can pull a mark far out, and the centre too.", "The U lowers the filled states of the shell that it acts on and raises the empty ones, so these figures depend on its size.", "In reality the 5f states of U are much changed by spin–orbit coupling and by correlation, which are left out, so their figures are only a rough guide.", "The shares of the highest filled and the lowest empty state are means over any states that are degenerate with them. Those within 0.3 eV can differ, since a flatter band nearby can outweigh that state.", "The rest of the states lies in shells that aren't named, such as most elements' outer s, or in no orbital, as between the atoms. Most metals' empty p shells aren't projected on, so their neighbours' counts and shares take in part of that weight.", "The empty d shell of Ca is projected on for the shares, and not for the counts.", "The d shells of Ca and U are wide enough to take in part of the neighbours' states, so their weight in the filled states can be too high.", "These states are calculated without spin–orbit coupling, which would split Br 4p.", "The remaining notes are on the crystal's structure and ground state.", "The ground state's moments on uranium are the spins alone, without the orbital moments that spin–orbit coupling brings. The real moments on uranium, and their order, may be quite different, or they may vanish.", "In our tests on UO₂, CeO₂ and CeF₃, the gap in r²SCAN+U was about 1 to 3 eV too narrow (against the measured gaps in Chen and Kaltsoyannis, J. Phys. Chem. C 126, 11426, 2022; Lukens et al., Chemical Science, 2023; and Itoh et al., Journal of Luminescence, 2009).", "With spin–orbit coupling a gap in r²SCAN+U is usually too narrow, so it needn't be nearer the real one than the gap without.", "r²SCAN+U can choose the wrong magnetic order, or give one to a crystal that really has none."], "caution": "The crystal's structure or ground state is in some doubt; see the notes after the results.", "values": {"filled_shells": {"U 6d": {"electrons_per_atom": 1.7, "centre_eV": null, "lower_mark_eV": null, "upper_mark_eV": -3.1}, "U 5f": {"electrons_per_atom": 3.2, "centre_eV": -0.08, "lower_mark_eV": -1.7, "upper_mark_eV": 0.0}, "Br 4p": {"electrons_per_atom": 5.5, "centre_eV": -3.33, "lower_mark_eV": -4.3, "upper_mark_eV": -2.5}}, "shares_within_0.3_eV_of_the_valence_band_top_percent": {"U 5f": 95, "Br 4p": 4}, "shares_within_0.3_eV_of_the_conduction_band_bottom_percent": {"U 5f": 65, "U 6d": 17, "Ca 3d": 8, "Br 4p": 5, "the rest": 5}, "shares_of_the_highest_filled_state_percent": {"U 5f": 95, "Br 4p": 5}, "shares_of_the_lowest_empty_state_percent": {"U 6d": 54, "Ca 3d": 18, "U 5f": 13, "Br 4p": 6, "the rest": 10}, "other_spins_edge_below_the_valence_band_top_eV": 2.27, "other_spins_edge_above_the_conduction_band_bottom_eV": 0.43, "top_and_bottom_have_opposite_spins": false}, "structure": {"cell": {"a": 7.392, "c": 13.092}, "sites": [["Na", "2b", 0, 0, 0], ["Ca", "2c", "1/3", "2/3", 0.25], ["U", "2d", "2/3", "1/3", 0.25], ["Br", "12i", 0.0032, 0.3473, 0.1261]], "relaxed_in": "r²SCAN+U (U = 1 eV on uranium)", "starting_structure": "a calculated one from the Alexandria database"}, "ground_state": {"method": "r²SCAN+U", "program": "dft", "energy_above_hull_meV_per_atom": 22, "magnetic_order": "ferromagnetic", "kind_of_order_is_decided_in_this_method": false}, "notes_on_the_results": {"notes": ["Part of U 6d lies far down, among the s bands, which pull its lower mark down to −15.5 eV, and can pull its centre too, which comes out at −5.40 eV, so neither is given as a value.", "The remaining notes are on the crystal's structure and ground state.", "The magnetic order is undecided, since the lowest states are too close to rank with confidence. The spins lie 7.4 Å or more apart and hardly couple, so they would be paramagnetic at all but the lowest temperatures.", "The electrons with a U may settle in several states, and this is the lowest that a search found in this cell."]}, "run_times": {"this_property": ["r²SCAN+U single point with density of states, 2 runs (18 atoms, 48 k-points, 405-point k-mesh for the density of states, spin-polarised): 75 to 92 s each on 16 vCPUs (Intel Xeon).", "Of these, the runs added for the analysis of the shells (methods run: r²SCAN+U) used 20 vCPU-minutes.", "Of these, the runs added for the analysis of the band edges (methods run: r²SCAN+U) used 25 vCPU-minutes.", "A calculation may also rest on runs that weren't added for it."]}}